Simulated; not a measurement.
{"formula": "Cu2As2Se5", "space_group": "C2/m", "property": "lattice thermal conductivity", "of": {"temperature_K": 300}, "method": {"name": "the phonons' Boltzmann equation with three-phonon, four-phonon and isotope scattering but none by electrons, and wave-like tunnelling between branches, on forces from r²SCAN+rVV10", "program": "The DFT code, phono3py 4.13 and FourPhonon 1.3, with our own scripts for the force constants", "known_error": "In our test on six metals, against the lattice's part in published calculations that have the electrons' scattering, three came within 15% and three were about 2 to 4 times too high, and four carbides and nitrides that we checked for their high values were 4 to 9 times too high."}, "notes": ["The crystal is taken as perfectly ordered, and any mixing of its elements on one kind of site, as in a solid solution, would usually lower the conductivity, and greatly if their masses differ widely.", "The conductivity is a mean over directions, for the perfect lattice as it is at 0 K, whether or not that survives to this temperature.", "The force constants were fitted to the forces in 158 randomly displaced supercells, without the long-range forces of Born charges, which need a gap.", "The strongest bonds set the cubic forces' share, which says little of a loosely held atom.", "The carriers' medians are weighted by the heat that each mode carries, and that of the free path needn't be the product of the other two. These medians follow whichever modes still carry the heat, so more scattering can raise them.", "Branches are counted from the lowest at each wavevector.", "The phonons' mesh has 1,026 wavevectors, and a listed mode's share of the heat is that of all its equivalent wavevectors together. The modes nearest Γ also stand for the longer waves that the mesh misses, so their shares, and those of the lowest frequencies, depend on the mesh.", "Tunnelling between branches is in the conductivity, and is left out of the shares of the heat and of the medians.", "An element's sites are numbered in the order in which the structure lists them.", "The heat capacity and the diffusivity too are the vibrations' alone.", "The supercells' electrons are smeared by 0.2 eV, which weakens any anomaly that comes from the Fermi surface.", "Wavevectors q are in the reciprocal axes of the conventional cell."], "caution": "Some of these results are doubtful; see the notes after them.", "values": {"conductivity_W_per_m_K": 1.1, "conductivity_by_axis_W_per_m_K": {"a": null, "b": 1.8, "c": null}, "principal_conductivities_W_per_m_K": [null, null, 1.8], "isotopically_pure_conductivity_W_per_m_K": 1.1, "conductivity_in_100_nm_grains_W_per_m_K": 0.92, "frequency_below_which_heat_is_carried_in_100_nm_grains_cm-1": {"50%": 40, "90%": 114}, "percent_of_heat_by_the_lowest_three_branches_in_100_nm_grains": 54, "lattice_thermal_diffusivity_mm2_per_s": 0.64, "isochoric_heat_capacity_MJ_per_m3_K": 1.72, "heat_carriers": {"median_free_path_nm": 13, "median_speed_km_per_s": 1.7, "median_lifetime_ps": 6.9, "percent_of_heat_capacity_that_carries_half_the_heat": 1.1}, "frequency_below_which_heat_is_carried_cm-1": {"50%": 33, "90%": 104}, "percent_of_heat_by_frequency_cm-1": {"0 to 25": 35, "25 to 50": 33, "50 to 75": 13, "75 to 100": 7, "100 to 125": 4, "125 to 150": 1, "150 to 175": 0, "175 to 200": 0, "200 to 225": 1, "225 to 250": 1, "over 250": 4}, "percent_of_heat_by_branch": {"1": 17, "2": 28, "3": 16, "4": 7, "5": 5, "6": 2, "7 to 27": 24}, "modes_that_carry_the_most_heat": [{"branch": 2, "at": "q = (0, 0, 1/9)", "equivalent_wavevectors": 2, "frequency_cm-1": 13, "speed_km_per_s": 2.2, "lifetime_ps": 110, "percent_of_heat": 4.3}, {"branch": 3, "at": "q = (0, 1/19, 0)", "equivalent_wavevectors": 2, "frequency_cm-1": 22, "speed_km_per_s": 4.2, "lifetime_ps": 23, "percent_of_heat": 2.6}, {"branch": 3, "at": "q = (1/3, 1/19, 0)", "equivalent_wavevectors": 4, "frequency_cm-1": 25, "speed_km_per_s": 3.5, "lifetime_ps": 14, "percent_of_heat": 2.3}, {"branch": 2, "at": "q = (0, 1/19, 0)", "equivalent_wavevectors": 2, "frequency_cm-1": 11, "speed_km_per_s": 2.2, "lifetime_ps": 70, "percent_of_heat": 2.2}, {"branch": 3, "at": "q = (0, 1/19, 1/9)", "equivalent_wavevectors": 4, "frequency_cm-1": 29, "speed_km_per_s": 3.5, "lifetime_ps": 9.8, "percent_of_heat": 1.5}, {"branch": 2, "at": "q = (0, 1/19, 1/9)", "equivalent_wavevectors": 4, "frequency_cm-1": 19, "speed_km_per_s": 2.4, "lifetime_ps": 18, "percent_of_heat": 1.3}, {"branch": 2, "at": "q = (1/3, 0, −1/9)", "equivalent_wavevectors": 2, "frequency_cm-1": 14, "speed_km_per_s": 2.0, "lifetime_ps": 38, "percent_of_heat": 1.2}, {"branch": 3, "at": "q = (0, 0, 1/9)", "equivalent_wavevectors": 2, "frequency_cm-1": 21, "speed_km_per_s": 3.5, "lifetime_ps": 12, "percent_of_heat": 1.1}], "heat_capacity_weighted_anharmonic_linewidth_percent_of_frequency": 6.7, "cubic_forces_at_classical_thermal_displacements_percent_of_harmonic": 21, "four_phonon_percent_of_heat_carrying_phonons_scattering": 15, "tunnelling_percent_of_conductivity": 14}, "structure": {"cell": {"a": 18.546, "b": 3.514, "c": 6.452, "beta": 99.22}, "sites": [["Cu", "4i", 0.4055, 0, 0.0147], ["As", "4i", 0.0973, 0, 0.5198], ["Se", "2a", 0, 0, 0], ["Se", "4i", 0.1667, 0, 0.8663], ["Se", "4i", 0.3355, 0, 0.6316]], "relaxed_in": "r²SCAN+rVV10", "starting_structure": "a calculated one from the Alexandria database"}, "ground_state": {"method": "r²SCAN+rVV10", "program": "dft", "energy_above_hull_meV_per_atom": 72, "magnetic_order": "none"}, "notes_on_the_results": {"notes": ["The direction of the lowest principal value lies 2° from the normal to b and c.", "The lowest value by direction isn't settled, since much of it is tunnelling between modes, which this method overestimates across weakly bound layers or chains. So only the highest counts as a value.", "In r²SCAN+rVV10 the crystal has no gap, or one of under 0.1 eV. Heat that electrons carry, which is most of a good metal's, is left out, and so is their scattering of phonons. In our test, InAs, InSb and black phosphorus, whose calculated gaps are under 0.1 eV, came within 13% of their measured conductivities. Cu, TiC and θ-TaN came within 15% of the lattice's part in published calculations that have that scattering, but W was 4 times as high. Al was about 2 to 3.5 times as high as published even without it. TiN, HfN, TaC and NbC, which were checked for their high values, were 4 to 9 times as high as published lattice parts.", "The conductivity would be 18% higher without four-phonon scattering, and 1% lower in the relaxation-time approximation.", "Our own correction for the longest sound waves, which phono3py's mesh samples poorly, gives 10% of the conductivity.", "The grains' walls are taken to scatter every phonon. The conductivity in grains includes 0.16 W/(m K) of tunnelling, which was calculated again with the walls' scattering added to the modes' widths.", "Tunnelling isn't calculated again for the mean values without four-phonon scattering and with one isotope of each element, but is held at 0.16 W/(m K).", "By the fitted force constants, the lowest optical mode at Γ is 28 cm⁻¹, moving the atoms mostly along c, with 50% of its kinetic energy on Se (26% on Se2 and 24% on Se3), 34% on As and 16% on Cu; and the lowest mode of the waves that double the cell, at the zone-boundary point q = (1, 0, 0), is 20 cm⁻¹, moving the atoms mostly along b, with 59% of its kinetic energy on Se (26% on Se2 and 20% on Se3), 22% on Cu and 19% on As. Under 40 cm⁻¹ the fit can be off by tens of cm⁻¹, and can hide a weak instability. A mode can be low because its atoms are heavy, so these shares needn't show which atom is held most loosely.", "At 300 K its phonons are strongly damped. Heat then also shifts their frequencies, which is left out, and can change the value by a third or more.", "A separate calculation of its harmonic spectrum, by frozen waves, found no imaginary mode at its own wavevectors."]}, "run_times": {"this_property": ["Drawing of randomly displaced supercells: 2 s on 4 vCPUs (Intel Xeon).", "r²SCAN+rVV10 single point, 162 runs: from 19 s (27 atoms, 36 k-points) to 2.5 min (45 atoms, 48 k-points) on 16 vCPUs (Intel Xeon), summing to 2.2 h.", "phono3py and FourPhonon, phonon Boltzmann transport with three-phonon scattering and randomly sampled four-phonon processes, after a fit of force constants to given forces (9 atoms, 1,026 three-phonon q-points): 14 min on 16 vCPUs (AMD EPYC).", "Together these used 40 vCPU-hours."]}}